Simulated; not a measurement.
{"title": "Dissociative adsorption, on Mo(110), with half a layer of O in threefold hollows (2×1): WF₆ dissociates at its bond to F", "sort": "dissociative adsorption", "process": "Steps of this sort occur in chemical vapour and atomic layer deposition. These molecules and this surface are one of many combinations that were calculated for comparison, and need not be a working process.", "equation": "WF₆ → WF₅* + F*", "notation": "A star marks what is bound to the surface.", "surface": "Mo(110), with half a layer of O in threefold hollows (2×1)", "molecules": ["WF₆, tungsten hexafluoride"], "series": [{"series": "on several surfaces: WF₆ dissociates at its bond to F", "what_changes": "the surface", "here": "Mo(110), with half a layer of O in threefold hollows (2×1)"}], "method": {"slab": "The slab was cut from the bulk crystal, with 4 atomic layers. The lowest 2 are held at the bulk's places. The cell has r²SCAN+rVV10's own lattice constants. The pattern of O is borrowed from W(110). For this record DFT relaxed all but the 32 held atoms of the slab's 72 (Mo₆₄O₈), in a periodic cell of 10.89 by 10.89 Å at 109° (1.12 nm²) that is 25 Å high.", "dft": "Plane-wave PAW DFT in our DFT code, with a cutoff of 570 eV (around which the plane waves fade out), a 3×3 mesh of k-points centred on Γ, Gaussian smearing of 0.2 eV and a dipole correction. Each gas is one molecule in a box, at the same cutoff. Structures were converged on r²SCAN+rVV10's own forces, to 0.03 eV/Å unless a doubt says otherwise, by our optimiser, in which a learned potential only chooses the next point. Each energy is then a single point with a search for lower electronic states, magnetic ones included. The values in rev-vdW-DF2 and RPBE are such single points on r²SCAN+rVV10's structures, and not those methods' own minima or saddles. RPBE has no dispersion term, so can put a state that dispersion binds, as it does a large adsorbed molecule, far too high.", "search": "Paths were searched with the potential PET-MAD (PET-MAD-S 1.6, learned from r²SCAN without spin), with D3(BJ) added. From 18 choices of reacting atoms it relaxed 221 poses with the bonds half made, tried to climb from 34 of them to saddles, and drove the bonds from 20 other starts, and found 26 paths, repeats included. The choices were of these sorts: with the molecule's W brought to an O atom bonded to three Mo, and its F to a Mo atom bonded to ten Mo and one O; with the molecule's W brought to an O atom bonded to three Mo, and its F to a Mo atom bonded to ten Mo and two O; over one Mo atom; with the molecule's W brought to a Mo atom bonded to ten Mo and one O, and its F to a Mo atom bonded to ten Mo and one O; with the molecule's W brought to a Mo atom bonded to ten Mo and two O, and its F to a Mo atom bonded to ten Mo and one O; with the molecule's W brought to a Mo atom bonded to ten Mo and one O, and its F to a Mo atom bonded to ten Mo and two O; with only the ligand brought to a Mo atom bonded to ten Mo and one O. A second learned potential made 187 further searches for saddles and relaxed 200 poses of the adsorbed gas. 9 of the lowest paths were then tried in DFT. The record gives one that runs downhill from the gas if there is one, and otherwise the lowest, preferring those without side reactions. Each saddle has a negative curvature in DFT, and was followed down on both sides. A lower path, or another reaction altogether, may exist. Any barrier between the gas and the path's start wasn't searched for in DFT.", "zero_point_terms": "They are harmonic, from the vibrations of 12 atoms at and around the reacting bonds, with all the others held. Each is for r²SCAN+rVV10's own states, and needn't suit a method whose value is between others.", "warnings": "The optimiser's points go through the program's interface for dynamics, which can warn of a trajectory's energy whenever the search jumps to an unrelated structure. A real change of electronic state at a given structure shows against its single point, and is then listed as a doubt."}, "known_errors": ["This sort of step missed our check against measurements. Against 10 barriers from the gas to the dissociation of H₂, CH₄ and NH₃ on elemental metals, derived from experiments, r²SCAN+rVV10 was off by 0.34 eV on average (55% of their mean size), and too low in 9. Of 24 differences over 0.3 eV between those cases, r²SCAN+rVV10 had the right sign in 24, and was off by 0.26 eV (35%) on average. Most of the references are for a rigid face, where ours relaxes. That of H₂ on Ru is on the way in from the gas, where ours is a later saddle. No precursor was checked.", "In 97 random steps of this kind, searched with one potential, a second search with twice the tries found a path more than 0.1 eV lower, or one with no barrier, in 16, where barriers averaged 0.9 eV. Three slower ones hadn't ended, and neither search can find a mechanism that wasn't among its routes.", "On our structures, mostly of non-metals, VASP's single points repeated 133 of r²SCAN+rVV10's barriers to 0.008 eV on average (1% of their mean size), and 159 reaction energies to 0.012 eV (1%). A finer k-mesh moved such values by under 0.01 eV on average (under 1%), and by 0.17 eV at most.", "Energies are electronic ones, extrapolated to no smearing, with no zero-point, thermal or entropy terms and no spin–orbit coupling. They hold for this slab and coverage, and the slab's size wasn't varied for this case."], "doubts": ["Some of these results are doubtful; see the notes after them."], "reacting_bonds": {"site_and_mechanism": "with the molecule's W brought to an O atom bonded to three Mo, and its F to a Mo atom bonded to ten Mo and one O", "bonds_to_break": ["W73–F75"], "pairs_that_the_search_drew_together": ["W73–O65", "F75–Mo50"]}, "outcome": "One saddle was found on the path.", "values": [{"quantity": "barrier", "definition": "The energy of the saddle less that of the path's start.", "eV": {"r²SCAN+rVV10": 0.09, "rev-vdW-DF2": 0.1, "RPBE": 0.08}, "agreement": "The slab's 2 methods with dispersion span 0.01 eV.", "zero_point_term_to_add_eV": {"r²SCAN+rVV10": -0.01}}, {"quantity": "saddle's energy from the gas", "definition": "The energy of the saddle less that of the reactants apart. It's negative where the saddle lies below the gas's level.", "eV": {"r²SCAN+rVV10": -0.78, "rev-vdW-DF2": -0.31, "RPBE": 1.02}, "agreement": "The slab's 2 methods with dispersion agree on the sign, and span 0.47 eV, or 60% of r²SCAN+rVV10's value. RPBE, without dispersion, has the opposite sign to r²SCAN+rVV10.", "zero_point_term_to_add_eV": {"r²SCAN+rVV10": 0.01}}, {"quantity": "reverse barrier, with further reactions", "definition": "The energy of the saddle less that of the path's end. It isn't that of the equation as written, since other bonds have changed too (in the path's end, Mo49–F78, Mo52–F78, Mo53–W73, Mo64–F78 and O68–W73 formed, and W73–F78 parted).", "eV": {"r²SCAN+rVV10": 0.99, "rev-vdW-DF2": 0.88, "RPBE": 0.57}, "agreement": "The slab's 2 methods with dispersion span 0.11 eV, or 11% of r²SCAN+rVV10's value.", "zero_point_term_to_add_eV": {"r²SCAN+rVV10": 0.02}}, {"quantity": "largest rise", "definition": "Each method's own largest rise from one state to a later one, between the reactants and the products, among the states that it calculated. In r²SCAN+rVV10 it's from the path's start to the saddle.", "eV": {"r²SCAN+rVV10": 0.09, "rev-vdW-DF2": 0.1, "RPBE": 1.02}, "agreement": "The slab's 2 methods with dispersion span 0.01 eV.", "zero_point_term_to_add_eV": {"r²SCAN+rVV10": -0.01}}, {"quantity": "adsorption energy", "definition": "The energy of the path's start less that of the reactants apart. It's negative where the gas binds, before it reacts. Only places near the reacting sites were searched.", "eV": {"r²SCAN+rVV10": -0.87, "rev-vdW-DF2": -0.41, "RPBE": 0.94}, "agreement": "The slab's 2 methods with dispersion agree on the sign, and span 0.46 eV, or 53% of r²SCAN+rVV10's value. RPBE, without dispersion, has the opposite sign to r²SCAN+rVV10.", "zero_point_term_to_add_eV": {"r²SCAN+rVV10": 0.03}}, {"quantity": "reaction energy, with further reactions", "definition": "The energy of the path's end less that of the reactants apart. It's negative where the step releases energy. The product is the minimum in which this path ends, and may not be the lowest. It isn't that of the equation as written, since other bonds have changed too (in the path's end, Mo49–F78, Mo52–F78, Mo53–W73, Mo64–F78 and O68–W73 formed, and W73–F78 parted).", "eV": {"r²SCAN+rVV10": -1.77, "rev-vdW-DF2": -1.19, "RPBE": 0.45}, "agreement": "The slab's 2 methods with dispersion agree on the sign, and span 0.58 eV, or 33% of r²SCAN+rVV10's value. RPBE, without dispersion, has the opposite sign to r²SCAN+rVV10.", "zero_point_term_to_add_eV": {"r²SCAN+rVV10": -0.01}}, {"quantity": "reaction energy to the lowest product found", "definition": "The same equation's energy, to the lowest product of a separate search over sites and conformers, which a learned potential proposed and DFT relaxed. No path to that product was calculated. This case's series take this value. Its route or site, before it relaxed: with the molecule's W brought to a Mo atom bonded to ten Mo and one O, and its F to a Mo atom bonded to ten Mo and two O. In it F74 is bonded to Mo50, Mo51 and Mo62.", "eV": {"r²SCAN+rVV10": -1.58, "rev-vdW-DF2": -1.01, "RPBE": 0.68}, "agreement": "The slab's 2 methods with dispersion agree on the sign, and span 0.57 eV, or 36% of r²SCAN+rVV10's value. RPBE, without dispersion, has the opposite sign to r²SCAN+rVV10."}], "rate_constants": {"about": "log₁₀ of rates in s⁻¹ over one saddle at one site, by harmonic transition-state theory. Each takes its method's energies, and r²SCAN+rVV10's quantum vibrations of the atoms that the zero-point terms cover, with those under 50 cm⁻¹ raised to that. The spread is that of the methods with dispersion. It isn't the whole error, since tunnelling, other paths, anharmonic motion and the other atoms' entropy are left out. None is given where a barrier is too low for the theory, or from a molecule that the method binds by under 3kT. They haven't been checked against measurements, and aren't rates of growth or etching.", "tables": [{"of": "From the gas over the saddle. It's for a free site and an ideal gas at 1 Torr, and holds while adsorbed molecules mostly desorb again. None is given where they would mostly fill the site.", "rates": [{"celsius": 100, "log10_per_second": {"r²SCAN+rVV10": null, "rev-vdW-DF2": 3.9, "RPBE": -14.1}}, {"celsius": 200, "log10_per_second": {"r²SCAN+rVV10": null, "rev-vdW-DF2": 3.2, "RPBE": -11.0}}, {"celsius": 300, "log10_per_second": {"r²SCAN+rVV10": null, "rev-vdW-DF2": 2.7, "RPBE": -8.9}}, {"celsius": 400, "log10_per_second": {"r²SCAN+rVV10": null, "rev-vdW-DF2": 2.5, "RPBE": -7.5}}]}, {"of": "From the path's start over the saddle. The molecule can desorb instead, so this doesn't rank gases by how readily they react.", "rates": [{"celsius": 100, "log10_per_second": {"r²SCAN+rVV10": 11.2, "rev-vdW-DF2": 11.2, "RPBE": null}, "spread_in_decades": 0.0}, {"celsius": 200, "log10_per_second": {"r²SCAN+rVV10": 11.5, "rev-vdW-DF2": 11.5, "RPBE": null}, "spread_in_decades": 0.0}, {"celsius": 300, "log10_per_second": {"r²SCAN+rVV10": 11.7, "rev-vdW-DF2": 11.7, "RPBE": null}, "spread_in_decades": 0.0}, {"celsius": 400, "log10_per_second": {"r²SCAN+rVV10": 11.8, "rev-vdW-DF2": 11.8, "RPBE": null}, "spread_in_decades": 0.0}]}]}, "states": {"about": "All of these are r²SCAN+rVV10's, unless a key names another method. An atom's number is its place in the cell, and a bonded neighbour is any atom within about 1.3 times the sum of the covalent radii, which at a saddle can be a mere contact. Energies count from the surface before the step, with any arriving gas far away. An imaginary wavenumber is from DFT's curvature along a direction that the optimiser's model gave, so its size is a lower limit. Where a molecule has no bound empty level, its LUMO is a state of its box. A d band's centre is taken from 10 eV below the Fermi level to 5 eV above. The dipole is the whole cell's, and is positive where its positive end is on top.", "in_order": [{"state": "the surface before the step", "is": "a minimum", "bonded_neighbours_Å": {"Mo50": "O66 2.02, 10 Mo at 2.60 to 3.18", "O65": "Mo49 2.02, Mo54 2.04, Mo53 2.05"}, "bader_charges_e": {"Mo50": 0.37, "O65": -1.09}, "work_function_eV": 5.17, "d_band_centres_from_the_fermi_level_eV": {"Mo50": -0.53}, "dipole_e_Å": -0.25}, {"state": "the arriving gas", "is": "a molecule of WF₆", "lengths_Å": {"W73–F75": 1.84}, "bonded_neighbours_Å": {"W73": "F79 1.84, F78 1.84, F77 1.84, F74 1.84, F75 1.84, F76 1.84", "F75": "W73 1.84"}, "bader_charges_e": {"W73": 3.51, "F75": -0.58}, "homo_lumo_gap_eV": {"r²SCAN+rVV10": 5.94}}, {"state": "the path's start", "is": "a minimum", "energy_eV": -0.87, "lengths_Å": {"W73–F75": 2.03, "W73–O65": 1.97, "F75–Mo50": 2.23}, "bonded_neighbours_Å": {"Mo50": "O66 2.13, F75 2.23, 10 Mo at 2.58 to 3.22", "O65": "W73 1.97, Mo54 2.12, Mo53 2.14, Mo49 2.22", "W73": "F74 1.84, F77 1.84, F79 1.85, F76 1.87, F75 2.03, F78 2.08, O65 1.97, Mo49 3.40", "F75": "W73 2.03, Mo50 2.23"}, "bader_charges_e": {"Mo50": 0.5, "O65": -1.19, "W73": 3.36, "F75": -0.71, "sum over the atoms from the gas": -0.36}, "work_function_eV": 5.77, "dipole_e_Å": -0.62, "other_bonds_since_the_reactants": "Mo49–W73 and Mo49–F78 formed"}, {"state": "the saddle", "is": "a saddle", "energy_eV": -0.78, "lengths_Å": {"W73–F75": 2.74, "W73–O65": 1.9, "F75–Mo50": 2.13}, "imaginary_wavenumber_per_cm": 22, "bonded_neighbours_Å": {"Mo50": "O66 2.10, F75 2.13, 10 Mo at 2.59 to 3.20", "O65": "W73 1.90, Mo53 2.10, Mo54 2.17, Mo49 2.32", "W73": "F77 1.84, F74 1.84, F79 1.84, F76 1.86, F78 1.98, O65 1.90, Mo49 3.40", "F75": "Mo50 2.13, Mo49 2.20"}, "bader_charges_e": {"Mo50": 0.56, "O65": -1.18, "W73": 3.28, "F75": -0.72, "sum over the atoms from the gas": -0.48}, "work_function_eV": 5.61, "dipole_e_Å": -0.52, "other_bonds_since_the_reactants": "Mo49–W73, Mo49–F75 and Mo49–F78 formed"}, {"state": "the path's end", "is": "a minimum", "energy_eV": -1.77, "lengths_Å": {"W73–F75": 4.34, "W73–O65": 2.09, "F75–Mo50": 2.32}, "bonded_neighbours_Å": {"Mo50": "O66 2.05, F75 2.32, 10 Mo at 2.61 to 3.17", "O65": "Mo53 2.04, Mo49 2.15, Mo54 2.17, W73 2.09", "W73": "F77 1.84, F74 1.85, F79 1.85, F76 2.02, O68 2.02, O65 2.09, Mo53 2.65", "F75": "Mo49 2.08, Mo61 2.29, Mo50 2.32"}, "bader_charges_e": {"Mo50": 0.51, "O65": -1.15, "W73": 2.88, "F75": -0.69, "sum over the atoms from the gas": -1.0}, "work_function_eV": 5.74, "dipole_e_Å": -0.61, "other_bonds_since_the_reactants": "Mo49–F75, Mo49–F78, Mo52–F78, Mo53–W73, Mo57–F76, Mo61–F75, Mo64–F78 and O68–W73 formed, and W73–F78 parted"}]}, "structures": {"about": "Positions in Å of the reacting groups and the atoms that hold them, with the vacuum along +z. The slab is periodic in its plane, so two bonded atoms may be printed a cell apart. The minima and saddles are r²SCAN+rVV10's.", "the path's start": "Mo49 3.45 5.08 12.70; Mo50 2.59 7.74 12.72; Mo52 4.43 2.61 12.63; Mo53 6.37 5.12 12.70; Mo54 5.47 7.72 12.65; Mo57 8.93 5.23 12.63; Mo61 0.89 5.07 12.67; Mo64 1.81 2.50 12.68; O65 4.96 6.12 13.96; O68 5.84 3.49 13.80; W73 4.31 6.14 15.81; F74 5.15 4.66 16.51; F75 2.73 6.87 14.77; F76 6.05 6.77 16.04; F77 4.04 7.78 16.60; F78 3.39 4.57 14.80; F79 2.99 5.63 17.01", "the saddle": "Mo49 3.44 5.11 12.76; Mo50 2.58 7.78 12.67; Mo52 4.44 2.65 12.62; Mo53 6.40 5.11 12.67; Mo54 5.48 7.71 12.66; Mo57 8.94 5.23 12.62; Mo61 0.88 5.07 12.66; Mo64 1.81 2.51 12.68; O65 5.11 6.07 14.04; O68 5.91 3.48 13.81; W73 4.76 5.61 15.85; F74 5.19 4.09 16.80; F75 2.65 6.44 14.33; F76 6.59 5.84 16.09; F77 4.73 7.39 16.29; F78 3.69 4.27 14.85; F79 3.25 5.65 16.91", "the path's end": "Mo49 3.51 5.19 12.72; Mo50 2.61 7.76 12.64; Mo52 4.46 2.61 12.64; Mo53 6.34 5.11 12.59; Mo54 5.46 7.68 12.67; Mo57 8.96 5.17 12.80; Mo61 0.85 5.16 12.68; Mo64 1.79 2.56 12.69; O65 5.09 5.97 13.96; O68 5.92 3.48 13.97; W73 6.39 4.97 15.24; F74 7.03 3.63 16.35; F75 2.32 6.05 14.19; F76 8.38 5.05 14.91; F77 6.71 6.59 16.03; F78 3.26 3.45 14.15; F79 4.77 4.72 16.10"}, "notes_on_the_results": {"doubts": ["By the path's end, Mo49–F78, Mo52–F78, Mo53–W73, Mo64–F78 and O68–W73 formed, and W73–F78 parted too. The equation doesn't show that, and the energies include it.", "The single point of the saddle has a force of 0.12 eV/Å, where the run that made its structure had 0.01."]}, "run_times": ["search for the step's paths with the learned potential PET-MAD and D3(BJ) (79 atoms): 2,701 s on 16 vCPUs (AMD EPYC).", "first guesses at the step's saddles with the learned potential PET-MAD and D3(BJ) (79 atoms): 203 s on 16 vCPUs (AMD EPYC).", "searches for saddles and their ends with a learned potential, and not DFT, 3 runs (79 atoms): 28 to 406 s each on one shared H100.", "turning groups about their bonds, with no energies: 2 s on 4 vCPUs (AMD EPYC).", "relaxations with a learned potential, and not DFT, 2 runs (79 atoms): 26 to 62 s each on one shared H100.", "checks of the proposed structures with the learned potential PET-MAD and D3(BJ), 2 runs (79 atoms): 20 to 95 s each on 8 vCPUs (AMD EPYC).", "r²SCAN+rVV10 relaxation in our DFT code, with the learned potential PET-MAD choosing the steps, 9 runs (72 to 79 atoms): 162 to 1,698 s each on 16 vCPUs (AMD EPYC, Intel Xeon).", "r²SCAN+rVV10 single point in our DFT code, with a search for lower electronic states, 12 runs (72 to 79 atoms): 642 to 3,335 s each on 16 vCPUs (AMD EPYC, Intel Xeon).", "r²SCAN+rVV10 relaxation of a molecule in our DFT code, with the learned potential PET-MAD choosing the steps (7 atoms): 19 s on 8 vCPUs (AMD EPYC).", "r²SCAN+rVV10 single point of a molecule in our DFT code, with a search for lower electronic states (7 atoms): 31 s on 8 vCPUs (AMD EPYC).", "r²SCAN+rVV10 search for saddles and their ends in our DFT code, with the learned potential PET-MAD choosing the steps (79 atoms): 7,847 s on 16 vCPUs (AMD EPYC).", "r²SCAN+rVV10 relaxation in our DFT code, with the learned potential PET-MAD choosing the steps, 2 runs (79 atoms): 1,128 to 2,335 s each on 32 vCPUs (Intel Xeon).", "r²SCAN+rVV10 single point in our DFT code, with a search for lower electronic states, 2 runs (79 atoms): 698 to 1,126 s each on 32 vCPUs (Intel Xeon).", "search for the lowest product with the learned potential PET-MAD and D3(BJ) (79 atoms): 240 s on 16 vCPUs (AMD EPYC).", "rev-vdW-DF2 single point in our DFT code, with a search for lower electronic states, 2 runs (72 to 79 atoms): 338 to 593 s each on 16 vCPUs (AMD EPYC).", "RPBE single point in our DFT code, with a search for lower electronic states, 2 runs (72 to 79 atoms): 317 to 794 s each on 16 vCPUs (AMD EPYC, Intel Xeon).", "rev-vdW-DF2 single point of a molecule in our DFT code, with a search for lower electronic states (7 atoms): 14 s on 8 vCPUs (AMD EPYC).", "RPBE single point of a molecule in our DFT code, with a search for lower electronic states (7 atoms): 11 s on 8 vCPUs (AMD EPYC).", "rev-vdW-DF2 single points on 3 structures in our DFT code, with a search for lower electronic states (79 atoms): 2,219 s on 16 vCPUs (Intel Xeon).", "RPBE single points on 3 structures in our DFT code, with a search for lower electronic states (79 atoms): 1,632 s on 16 vCPUs (AMD EPYC).", "r²SCAN+rVV10 force constants by finite differences in our DFT code, 4 runs (72 to 79 atoms): 1,062 to 8,394 s each on 16 vCPUs (AMD EPYC, Intel Xeon).", "r²SCAN+rVV10 force constants by finite differences in our DFT code (7 atoms): 131 s on 8 vCPUs (AMD EPYC)."]}